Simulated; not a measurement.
{"formula": "Yb3O4Br", "space_group": "Cmcm", "property": "band gap", "method": {"name": "HSE06, without phonons or spin–orbit coupling", "program": "dft", "known_error": "We have no test on such magnets, and in our tests on 44 magnetic insulators of 3d metals HSE06 missed the measured gap by 0.7 eV on average."}, "notes": ["Spin–orbit coupling, which is left out, splits a partly filled f shell, and may change this gap markedly.", "The remaining notes are on the crystal's structure and ground state.", "r²SCAN binds trivalent Yb too weakly, by about 0.6 eV for each Yb atom beyond its usual error, and divalent YbCl₂ by 0.4, in our tests against measurement. It also puts Yb's filled 4f levels too high, which narrows the gap of a compound of divalent Yb or closes it.", "r²SCAN can choose the wrong magnetic order, or give one to a crystal that really has none."], "caution": "The crystal's structure or ground state is in some doubt; see the notes after the results.", "structure": {"cell": {"a": 3.992, "b": 11.538, "c": 11.362}, "sites": [["Yb", "4c", 0, 0.3796, 0.25], ["Yb", "8f", 0, 0.3165, 0.6023], ["O", "4c", 0, 0.5656, 0.25], ["O", "4c", 0, 0.8076, 0.25], ["O", "8f", 0, 0.2694, 0.0895], ["Br", "4a", 0, 0, 0]], "relaxed_in": "r²SCAN", "starting_structure": "a guess, made by putting other elements into another crystal's structure, and relaxing or resizing it with learned potentials"}, "values": {"band_gap_eV": 4.51, "gap_type": "direct", "valence_top_at": "Γ", "conduction_bottom_at": "Γ", "least_direct_gap_eV": 4.51, "band_gap_with_spin_orbit_eV": null}, "ground_state": {"method": "r²SCAN", "program": "dft", "energy_above_hull_meV_per_atom": 20, "band_gap_eV": 0.51, "band_gap_with_spin_orbit_eV": 0.43, "magnetic_order": "ferromagnetic", "kind_of_order_is_decided_in_this_method": false}, "notes_on_the_results": {"notes": ["Both edges belong to the minority spin.", "HSE06 with spin–orbit coupling isn't set up here for magnets. The change that the coupling makes in r²SCAN would leave a gap of 4.44 eV, but what it does to this partly filled shell there needn't hold in HSE06.", "The remaining notes are on the crystal's structure and ground state.", "The magnetic order is undecided, since the lowest states are too close to rank with confidence."]}, "run_times": {"this_property": ["HSE06 single point with band energies (16 atoms, 24 k-points, bands at 4 k-points, spin-polarised): 7.4 min on 16 vCPUs (Intel Xeon)."]}}